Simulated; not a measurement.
{"formula": "AcRhTeO6", "space_group": "P312", "property": "Bader charges", "method": {"name": "r²SCAN, with Bader's analysis of the density", "program": "our DFT code", "known_error": "In our tests on over 100 crystals, our DFT code's and VASP's mean charges of an element differed by 0.01 e in the median, and by about 0.3 e at most, in perchlorates, where our DFT code's match a calculation with all the electrons."}, "notes": ["A Bader charge is not an oxidation state: in a salt it's usually smaller, and in an alloy it also counts how the atoms share the space.", "Our own script averages the atoms' charges, and gives any maximum of the density on a bond between two like atoms of a non-metal or metalloid to those atoms.", "The values leave out spin–orbit coupling.", "The remaining notes are on the crystal's structure and ground state.", "In our tests on compounds of Rh, Ir, Pd, Pt or Au with oxygen or a halogen, the gap in r²SCAN was typically 30 to 50% narrower than HSE06's, which may itself be too wide."], "values": {"mean_charges_e": {"Rh": 1.41, "Ac": 2.44, "Te": 3.35, "O": -1.2}, "mean_basin_volumes_Å3": {"Rh": 12.2, "Ac": 22.7, "Te": 8.8, "O": 14.3}}, "structure": {"cell": {"a": 5.266, "c": 5.384}, "sites": [["Rh", "1a", 0, 0, 0], ["Ac", "1d", "1/3", "2/3", 0.5], ["Te", "1e", "2/3", "1/3", 0], ["O", "6l", 0.3471, 0.0434, 0.7975]], "relaxed_in": "r²SCAN", "starting_structure": "a calculated one from the Alexandria database"}, "ground_state": {"method": "r²SCAN", "program": "our DFT code", "energy_above_hull_meV_per_atom": 0, "magnetic_order": "none"}, "run_times": {"this_property": ["Our DFT code, r²SCAN single point with Bader charges (9 atoms, 7×7×7 k-mesh): 24 s on 4 vCPUs (Intel Xeon)."]}}